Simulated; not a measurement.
{"formula": "C10H5ClO3", "space_group": "P-1", "property": "spin–orbit splittings at the band edges", "method": {"name": "r²SCAN with spin–orbit coupling", "program": "dft", "known_error": "In our tests on 11 semiconductors with no atom heavier than tellurium, r²SCAN's split-off energies were typically 5% under the measured ones (in Carrier and Wei, arXiv:cond-mat/0403409), while its gaps are usually too narrow, and its spin splittings have had only one test against measurement (Sakano et al., arXiv:1205.3005)."}, "notes": ["The bands, and so the gap, were made self-consistent with spin–orbit coupling, with no atom moved.", "The crystal has an inversion, which with time reversal keeps every level twofold, so no band's spins are split.", "Coordinates of k are in the reciprocal axes of the conventional cell.", "The remaining notes are on the crystal's structure and ground state.", "In a crystal of molecules, the gap in r²SCAN+rVV10 was typically 35 to 45% narrower than by G₀W₀ in our tests."], "values": {"r²SCAN_gap_without_the_coupling_eV": 2.56, "r²SCAN_gap_with_the_coupling_eV": 2.56, "valence_top_at": "near k = (0.33, 0.21, 0.5)", "conduction_bottom_at": "Γ", "valence_spin_splitting_meV": 0, "valence_spin_splitting_coefficient_α_eV_Å": 0, "conduction_spin_splitting_meV": 0, "conduction_spin_splitting_coefficient_α_eV_Å": 0}, "structure": {"cell": {"a": 3.769, "b": 5.826, "c": 18.275, "alpha": 85.66, "beta": 88.2, "gamma": 85.41}, "sites": [["C", "2i", 0.0124, 0.2396, 0.201], ["C", "2i", 0.0347, 0.3062, 0.3344], ["C", "2i", 0.0825, 0.1988, 0.0644], ["C", "2i", 0.1076, 0.3753, 0.2608], ["C", "2i", 0.1233, 0.437, 0.3899], ["C", "2i", 0.1358, 0.3263, 0.1287], ["C", "2i", 0.2728, 0.5802, 0.2452], ["C", "2i", 0.2823, 0.6428, 0.3713], ["C", "2i", 0.2998, 0.5269, 0.1201], ["C", "2i", 0.3596, 0.7188, 0.2996], ["H", "2i", 0.0794, 0.9503, 0.9255], ["H", "2i", 0.0944, 0.8524, 0.6533], ["H", "2i", 0.0697, 0.3828, 0.4468], ["H", "2i", 0.3938, 0.6004, 0.0675], ["H", "2i", 0.4924, 0.8745, 0.2848], ["O", "2i", 0.1602, 0.9313, 0.7884], ["O", "2i", 0.2069, 0.2485, 0.0033], ["O", "2i", 0.3639, 0.6549, 0.1746], ["Cl", "2i", 0.3944, 0.8066, 0.4415]], "relaxed_in": "r²SCAN+rVV10", "starting_structure": "a measured one from the Crystallography Open Database"}, "ground_state": {"method": "r²SCAN+rVV10", "program": "dft", "energy_above_hull_meV_per_atom": 306, "magnetic_order": "none"}, "notes_on_the_results": {"notes": ["Without the coupling, neither edge is a threefold level that lies clear of the other bands, so no split-off energy is given."]}, "run_times": {"this_property": ["r²SCAN single point, 2 runs (38 atoms): 12 s (24 k-points) and 18 s (100 k-points) on 16 vCPUs (Intel Xeon).", "r²SCAN single point with band energies, 2 runs (38 atoms, 24 k-points): 10 s (bands at 29 k-points) and 25 s (bands at 77 k-points) on 16 vCPUs (Intel Xeon).", "r²SCAN+SOC single point with band energies (38 atoms, 24 k-points, with a search for the band edges over many further k-points): 37 s on 16 vCPUs (Intel Xeon).", "Together these used 27 vCPU-minutes."]}}